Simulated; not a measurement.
{"formula": "Sr3CaPa2P6", "space_group": "C2/m", "property": "refractive index and optical absorption", "method": {"name": "r²SCAN+rVV10 by independent particles, moved to HSE06's gap, without excitons, local fields, phonons or spin–orbit coupling", "program": "dft", "known_error": "In our tests on 54 crystals with direct gaps over 1.2 eV, it missed the refractive index measured below the gap by 3% on average, while Abbe numbers were about a quarter too high, and absorption near the edge was often only half the measured."}, "notes": ["If p, d or f levels of Pa form a band edge, spin–orbit coupling mixes them, which can brighten a weak or forbidden transition, though not one that parity forbids. r²SCAN+rVV10 misplaces the f levels of Pa, so the transitions from or to them are unreliable.", "The onsets share the error of HSE06's gap. In our three tests on gaps that end in an empty f level, HSE06 without spin–orbit coupling lay 0 to 1.1 eV above the measured optical gap.", "Coordinates of k are in the reciprocal axes of the conventional cell.", "The remaining notes are on the crystal's structure and ground state.", "Few compounds of Pa have been made, so a missing competing phase is likelier than usual.", "The gap in r²SCAN+rVV10 is typically 20 to 30% too narrow, by our tests."], "structure": {"cell": {"a": 7.214, "b": 12.493, "c": 7.317, "beta": 109.17}, "sites": [["Sr", "2a", 0, 0, 0], ["Sr", "4g", 0, 0.3378, 0], ["Ca", "2d", 0, 0.5, 0.5], ["Pa", "4h", 0, 0.1675, 0.5], ["P", "4i", 0.2204, 0, 0.7171], ["P", "8j", 0.249, 0.3238, 0.7175]], "relaxed_in": "r²SCAN+rVV10", "starting_structure": "a calculated one from the Alexandria database"}, "values": {"refractive_index_at_long_wavelengths": 3.19, "electronic_permittivity": 10.2, "refractive_index_at_589_nm": 4.14, "refractive_index_at_589_nm_by_polarisation": {"perpendicular to the ab plane": 3.6, "along a": 4.34, "along b": 4.42}, "birefringence_at_long_wavelengths": 0.207, "birefringence_at_589_nm": 0.826, "abbe_number": null, "onset_of_direct_absorption_at_1_per_μm_eV": 1.71, "onset_above_band_gap_eV": 0.23, "onset_of_direct_absorption_at_10_per_μm_eV": 1.83, "direct_absorption_at_589_nm_per_μm": 27, "efficiency_of_an_ideal_solar_cell_0.5_μm_thick_by_direct_absorption_percent": 24.5}, "ground_state": {"method": "r²SCAN+rVV10", "program": "dft", "energy_above_hull_meV_per_atom": 0, "magnetic_order": "none"}, "notes_on_the_results": {"notes": ["Every transition is moved up by 0.30 eV, which makes the least direct gap 1.62 eV, as in HSE06. The band gap in HSE06 is 1.47 eV, and without phonons nothing is absorbed between the two.", "The transition across r²SCAN+rVV10's least direct gap, at the zone-boundary point k = (0.5, 0.5, −0.5), is weak: its Kane energy 2|p|²/m is 0.03 eV, as a mean over polarisations. The first transition at that point whose mean Kane energy is 1 eV or more lies 1.83 eV higher.", "The polarisations' onsets lie close together: their spread, from where one reaches 1 per μm to where all do, is 0.05 eV.", "Up to 9 eV, the mean ε₂, smoothed by 0.1 eV, has peaks of 14 at 2.3 eV, 9.5 at 3.5 eV and 8.1 at 6.8 eV.", "Light of 589 nm lies above the direct gap, so the index there is the real part of a complex one, which we haven't tested and which can change fast with the wavelength. The mean index doesn't rise from 656 nm to 486, where it is 4.57 and 2.99, so it has no Abbe number.", "Sunlight (AM1.5G) offers 30.0 mA/cm² above the band gap of 1.47 eV, of which a film 500 nm thick on a mirror, with no reflection at its front, absorbs 22.8 by direct transitions. With only the radiative loss of a perfect absorber with that gap, a film's efficiency would be 24.5%."]}, "run_times": {"this_property": ["HSE06 single point with band energies (12 atoms, 60 k-points, bands at 6 k-points): 5.7 min on 16 vCPUs (Intel Xeon).", "r²SCAN+rVV10 single point with independent-particle optics (12 atoms, 63 k-points, 149 bands, k·p interpolation between the k-points): 2.0 min on 4 vCPUs (Intel Xeon).", "r²SCAN+rVV10 single point with independent-particle optics (12 atoms, 63 k-points, 1 k-point for the optics, 63 empty bands): 65 s on 4 vCPUs (Intel Xeon).", "Together these used 1.7 vCPU-hours."]}}